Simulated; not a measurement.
{"formula": "FrPaTe3", "space_group": "Pm-3m", "property": "refractive index and optical absorption", "method": {"name": "r²SCAN+rVV10 by independent particles, moved to HSE06's gap, without excitons, local fields, phonons or spin–orbit coupling", "program": "dft", "known_error": "In our test on PbTe, whose gap spin–orbit coupling nearly closes, this method falsely made it a solar cell of 28% efficiency."}, "notes": ["If p, d or f levels of Pa and Te form a band edge, spin–orbit coupling mixes them, which can brighten a weak or forbidden transition, though not one that parity forbids. r²SCAN+rVV10 misplaces the f levels of Pa, so the transitions from or to them are unreliable.", "The onsets share the error of HSE06's gap. In our three tests on gaps that end in an empty f level, HSE06 without spin–orbit coupling lay 0 to 1.1 eV above the measured optical gap.", "The remaining notes are on the crystal's structure and ground state.", "Nearly all the compounds of Fr from which the hull is built are copies of like elements' compounds, so a missing competing phase is likelier than usual.", "Few compounds of Pa have been made, so a missing competing phase is likelier than usual.", "The ground state's two gaps alone don't show whether spin–orbit coupling has inverted the bands.", "Without spin–orbit coupling, a narrow gap in r²SCAN+rVV10 of a compound of Sb, Te, Hg or Tl can be too wide as well as too narrow.", "With spin–orbit coupling a gap in r²SCAN+rVV10 is usually too narrow, unless the bands are inverted, so it needn't be nearer the real one than the gap without."], "caution": "Some of these results are doubtful; see the notes after them.", "structure": {"cell": {"a": 5.923}, "sites": [["Fr", "1a", 0, 0, 0], ["Pa", "1b", 0.5, 0.5, 0.5], ["Te", "3c", 0, 0.5, 0.5]], "relaxed_in": "r²SCAN+rVV10", "starting_structure": "a guess, made by putting other elements into another crystal's structure, with its cell estimated from like compounds, by learned potentials and a fit to DFT's volumes"}, "values": {"refractive_index_at_long_wavelengths": 3.51, "electronic_permittivity": 12.3, "refractive_index_at_589_nm": 2.68, "abbe_number": null, "onset_of_direct_absorption_at_1_per_μm_eV": 0.91, "onset_above_band_gap_eV": 0.06, "onset_of_direct_absorption_at_10_per_μm_eV": 0.97, "direct_absorption_at_589_nm_per_μm": 19, "efficiency_of_an_ideal_solar_cell_0.5_μm_thick_by_direct_absorption_percent": 27.1}, "ground_state": {"method": "r²SCAN+rVV10", "program": "dft", "energy_above_hull_meV_per_atom": 0, "magnetic_order": "none"}, "notes_on_the_results": {"notes": ["Spin–orbit coupling takes much of HSE06's gap, so this spectrum, which lacks it, may be far from the real one.", "Every transition is moved up by 0.36 eV, which makes the least direct gap 0.91 eV, as in HSE06. The band gap in HSE06 is 0.85 eV, and without phonons nothing is absorbed between the two.", "The transition across r²SCAN+rVV10's least direct gap, at R, is weak: its Kane energy 2|p|²/m is 0.85 eV, as a mean over polarisations. Several states lie at each end, and the Kane energy is summed over those at one end. The first transition at that point whose mean Kane energy is 1 eV or more lies 0.05 eV higher. But absorption is strong just above that gap, so the transition across the least direct gap doesn't describe the edge.", "Up to 8 eV, the mean ε₂, smoothed by 0.1 eV, has peaks of 15 at 1.1 eV, 7.6 at 2.6 eV, 9.3 at 4.2 eV and 5.8 at 7.6 eV.", "Light of 589 nm lies above the direct gap, so the index there is the real part of a complex one, which we haven't tested and which can change fast with the wavelength. The index rises by 0.3757 from 656 to 486 nm, for an Abbe number of 4.5, which doesn't count, since the crystal absorbs at or near those wavelengths.", "Sunlight (AM1.5G) offers 52.3 mA/cm² above the band gap of 0.85 eV, of which a film 500 nm thick on a mirror, with no reflection at its front, absorbs 52.0 by direct transitions. With only the radiative loss of a perfect absorber with that gap, a film's efficiency would be 27.1%.", "Spin–orbit coupling, which is left out, narrows the least direct gap by 0.43 eV, and may move the onsets by as much. A solar cell's efficiency could be far from this one.", "Spin–orbit coupling may invert these bands, which would make this spectrum's edge false."]}, "run_times": {"this_property": ["HSE06 single point with band energies (5 atoms, 5×5×5 k-mesh, bands at 3 k-points): 14 min on 16 vCPUs (AMD EPYC).", "HSE06 single point (5 atoms, 5×5×5 k-mesh): 17 min on 16 vCPUs (Intel Xeon).", "r²SCAN+rVV10 single point with independent-particle optics, 2 runs (5 atoms, 256 k-points): 29 s (1 k-point for the optics, 22 empty bands) and 2.7 min (48 empty bands, k·p interpolation between the k-points) on 4 vCPUs (Intel Xeon).", "Together these used 8.6 vCPU-hours."]}}